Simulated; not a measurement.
{"formula": "FeF4", "space_group": "P2_12_12_1", "property": "effective masses", "method": {"name": "r²SCAN+U without spin–orbit coupling or phonons, as the bare bands' conductivity masses, averaged over each edge's carriers at 300 K", "program": "The DFT code and BoltzTraP2 26.3.1"}, "notes": ["A carrier's mass is the harmonic mean over directions.", "The distance to the next band is the least at one k-point, among the states within 0.1 eV of the edge.", "A density-of-states mass is that of one band with both spins which would hold as many carriers.", "The moments are held in their order, which a real crystal may have lost at 300 K. Another order, even of nearly the same energy, can halve or double a heavy mass.", "These masses can depend strongly on the U, and with the same U two codes differed by a quarter in one of our tests. Real carriers in such a crystal may hop as small polarons, which are left out.", "Coordinates of k are in the reciprocal axes of the conventional cell.", "The remaining notes are on the crystal's structure and ground state.", "In our tests on five chlorides and bromides, the gap in r²SCAN with a U was up to 1.5 eV too narrow. We have tested no fluoride, whose gap may be several eV too narrow.", "r²SCAN+U can choose the wrong magnetic order, or give one to a crystal that really has none."], "caution": "Some of these results are doubtful; see the notes after them.", "values": {"electron_mass_mₑ": 10, "electron_masses_by_direction_mₑ": {"along c": 5.1, "along a": 16, "along b": 30}, "electron_density_of_states_mass_mₑ": 11, "effective_density_of_conduction_states_at_300_K_per_cm3": 9.5e+20, "conduction_bottom_at": "near k = (0.37, 0.01, 0)", "distance_to_the_next_conduction_band_of_its_spin_eV": 0.0, "distance_to_the_conduction_bottom_of_the_other_spin_eV": 1.02, "hole_mass_mₑ": 1.6, "hole_masses_by_direction_mₑ": {"along c": 1.0, "along b": 2.1, "along a": 2.6}, "hole_density_of_states_mass_mₑ": 1.1, "effective_density_of_valence_states_at_300_K_per_cm3": 2.8e+19, "valence_top_at": "Γ", "distance_to_the_next_valence_band_of_its_spin_eV": 0.39, "distance_to_the_valence_top_of_the_other_spin_eV": 0.36}, "structure": {"cell": {"a": 5.037, "b": 5.341, "c": 9.136}, "sites": [["Fe", "4a", 0.1577, 0.1281, 0.1305], ["F", "4a", 0.0672, 0.8835, 0.7406], ["F", "4a", 0.049, 0.4129, 0.2239], ["F", "4a", 0.1411, 0.6551, 0.4829], ["F", "4a", 0.2504, 0.1363, 0.5371]], "relaxed_in": "r²SCAN+U (U = 2.5 eV on Fe)", "starting_structure": "a calculated one from the Open Quantum Materials Database"}, "ground_state": {"method": "r²SCAN+U", "program": "dft", "energy_above_hull_meV_per_atom": 39, "magnetic_order": "ferromagnetic"}, "notes_on_the_results": {"notes": ["The gap of these bands, 1.68 eV, is well under HSE06's, 3.15, but HSE06 can overstate the gaps of such compounds, so either may be the nearer.", "The remaining notes are on the crystal's structure and ground state.", "The crystal's relaxation moved far from the starting structure.", "Another structure of this formula, one built by analogy with a form of RuF₄, in space group P2_1/c, lies 9 meV per atom below the crystal."], "on_the_method": {"known_error": "We have no test on magnets or on bands as narrow as its electrons', whose masses depend strongly on the functional and the U, and whose real carriers often hop as small polarons."}}, "run_times": {"this_property": ["r²SCAN+U single point with band energies, 6 runs (20 atoms, 160 k-points, spin-polarised): from 16 s (bands at 1 k-point) to 2.3 min (bands at 247 k-points) on 16 vCPUs, summing to 7.7 min.", "BoltzTraP2, band interpolation and Boltzmann transport (20 atoms, 10 bands, 508 irreducible k-points): 7 s on 4 vCPUs (Intel Xeon).", "Together these used 2.1 vCPU-hours."]}}